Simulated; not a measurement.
{"title": "On bare bixbyite In₂O₃(111), one In atom takes 2 dmae", "sort": "removal by an acid", "process": "A model of a step in thermal atomic layer etching. Materials and reagents are varied systematically, so this pair needn't be a known or workable etch.", "surface": "bare bixbyite In₂O₃(111). The reacting atom is one of the top In atoms, chosen for its low coordination. It starts with 5 O as neighbours.", "notation": "Each energy is that of its equation's right side less the left, so it's negative where energy is released. What isn't in square brackets is a gas. dmae is 2-dimethylaminoethoxide.", "series": [{"series": "On oxides, a metal atom takes 2 dmae", "what_changes": "the surface", "here": "bare bixbyite In₂O₃(111)"}, {"series": "On the (111) face of a bixbyite oxide, a metal atom takes 2 dmae", "what_changes": "the compound", "here": "In₂O₃"}, {"series": "On bare bixbyite In₂O₃(111), one In atom takes 2 of an anionic ligand", "what_changes": "the ligand", "here": "dmae"}, {"series": "On bare bixbyite In₂O₃(111), one In atom takes one dmae after another", "what_changes": "their number", "here": 2}], "method": {"slab": "The slab was cut from the bulk crystal, with 3 trilayers, of which the lowest is held. Its back is bare and relaxed. For this record DFT relaxed all but the 40 held atoms of the slab's 120 (In₄₈O₇₂), in a periodic cell of 14.32 by 14.32 Å at 120° (1.78 nm²) that is 27.5 Å high.", "dft": "Plane-wave PAW DFT in our DFT code, with a cutoff of 570 eV (around which the plane waves fade out), the Γ point alone, Gaussian smearing of 0.02 eV and a dipole correction. Each gas is one molecule in a box, at the same cutoff. Structures were converged on r²SCAN+rVV10's own forces, to 0.03 eV/Å unless a doubt says otherwise, by our optimiser, in which a learned potential only chooses the next point. Each energy is then a single point with a search for lower electronic states, magnetic ones included. The values in HSE06-D3(BJ), rev-vdW-DF2, RPBE and ωB97M-V are such single points on r²SCAN+rVV10's structures, and not those methods' own minima or saddles. RPBE has no dispersion term, so can put a state that dispersion binds, as it does a large adsorbed molecule, far too high.", "search": "Each changed surface was searched with the potential PET-MAD-S 1.6, learned from r²SCAN without spin, with D3(BJ) added, in 432 to 672 relaxations from random starts, short hot dynamics, ligands placed anew, hops of anions and hops of protons. Only forms in which every ligand is whole and bonded to the reacting atom, and no other metal atom has moved by over 1.6 Å, were counted. Those counts include a deeper search, from new starts and with more moves of anions, for the surface with 1 dmae on its In atom and 1 H on its O atoms and the surface with 2 dmae on its In atom and 2 H on its O atoms. More starts were then made from these states' forms and their relatives' (with other ligands, or more or fewer, on this slab or a like one), and most were first relaxed and ranked with a second learned potential. Such a start led DFT to the given form of [the surface with 2 dmae on its In atom and 2 H on its O atoms]. This record's counts and times leave out that ranking, and the starts that weren't kept. Molecules' shapes and spins were searched with the learned potential OrbMol-v2. DFT relaxed the lowest one or few of each, and its own lowest is given. A lower form may exist."}, "known_errors": ["This sort missed our check against whether acetylacetone etches oxide powders continuously, a little or not at all, which tests only an order. Over 9 cases, the energy of an atom's whole removal from one flat face in r²SCAN+rVV10 put 7 of 20 like pairs (35%) in the measured order, where the mark was 75% and chance gives 50%. So these energies alone don't tell which oxides an acid etches. No other acid was tested. Split afterwards, 4 of 6 pairs of one valence were right, but only 3 of the other 14. The likely reason is that these energies lack the entropy of the gas that is used up, and so favour a metal that takes more ligands.", "A search with twice the effort and another seed led DFT to a form of one of the changed surfaces over 0.1 eV lower in 11 of 46 repeated cases (by up to 1.33 eV). Those repeats were made without any deeper search. On halides, slabs with 1.5 to 2.1 times the atoms changed 12 cases' energies by 0.076 eV on average (2.1% of their mean size), and by at most 0.22. VASP, on the same structures and where it found the same total moments, changed 26 cases' energies by 0.035 eV on average (1.3% of their mean size), and by at most 0.18. A finer k-mesh changed 24 cases' energies by 0.007 eV on average (0.2% of their mean size), and by at most 0.08.", "With two or more ligands on the atom, one search alone can miss a far lower form. ", "Molecules and crystals passed our check of the changes between like cases, against measured or tabulated enthalpies, which include the vibrations that these energies lack. r²SCAN+rVV10's mean errors, with their shares of the enthalpies' mean size, were 0.17 eV (5%) for 19 sublimations of halides, 0.10 eV (9%) for 13 gaseous dimers and adducts, 0.31 eV (33%) for 9 gas reactions that each exchange two to four F for Cl (half of it from InF₃ alone) and 0.33 eV (35%) for 4 reactions that form gaseous acetylacetonates. In the first two groups its values mostly lie above the enthalpies. On r²SCAN+rVV10's structures the four shares were 4, 8, 50 and 52% in HSE06-D3(BJ); 11, 10, 39 and 46% in rev-vdW-DF2; 43, 42, 41 and 53% in RPBE; 4, 5, 35 and 24% in ωB97M-V.", "Energies are electronic ones, extrapolated to no smearing, with no zero-point, thermal or entropy terms and no spin–orbit coupling. They hold for this slab and coverage, and the slab's size wasn't varied for this case.", "These are differences between minima. No barrier was calculated, nor any decomposition of the ligands, and each gas is the one written molecule, though some would condense or form larger ones."], "doubts": ["Some of these results are doubtful; see the notes after them."], "values": [{"quantity": "energy to take up the last ligand from its acid", "definition": "[the surface with 1 dmae on its In atom and 1 H on its O atoms] + Hdmae → [the surface with 2 dmae on its In atom and 2 H on its O atoms]", "eV": {"r²SCAN+rVV10": -1.51, "HSE06-D3(BJ)": -1.39, "rev-vdW-DF2": -1.03, "RPBE": 0.57}, "agreement": "The 3 methods with dispersion agree on the sign, and span 0.48 eV, or 32% of r²SCAN+rVV10's value. RPBE, without dispersion, has the opposite sign to r²SCAN+rVV10."}], "notes": ["In the search for the surface with 2 dmae on its In atom and 2 H on its O atoms, the learned potential met a form 1.21 eV below the given one, in which a ligand was no longer bonded to the reacting atom, and which DFT didn't calculate. That form was passed over, so the state may be metastable.", "With 2 dmae, 1 of the surface's own O has changed site. That state's energy includes this, on which the methods can differ much."], "states": {"about": "All of these are r²SCAN+rVV10's, unless a key names another method. An atom's number is its place in the cell, and a bonded neighbour is any atom within about 1.3 times the sum of the covalent radii. A slab's gap and edges are those of the whole thin slab at its k-points, surface states and underside included, so they aren't the material's own. The dipole is the whole cell's, and is positive where its positive end is on top. Numbers differ from state to state. Positions are those of the reacting atom, its ligands and their bonded neighbours, or of the atoms around a vacancy, with the vacuum along +z.", "each": [{"state": "the starting surface", "formula": "In₄₈O₇₂", "bonded_neighbours_Å": {"In107": "O116 2.10, O78 2.13, O109 2.13, O110 2.15, O89 2.30"}, "bonds_that_tie_it_to_the_surface_Å": {"In107": [2.1, 2.13, 2.13, 2.15, 2.3]}, "bader_charges_e": {"In107": 1.91}, "gap_eV": {"r²SCAN+rVV10": 1.42, "HSE06-D3(BJ)": 2.39}, "band_edges_from_the_vacuum_eV": {"r²SCAN+rVV10": {"highest_filled": -6.51, "lowest_empty": -5.09}, "HSE06-D3(BJ)": {"highest_filled": -7.19, "lowest_empty": -4.8}}, "dipole_e_Å": 0.0, "positions_Å": "O78 5.51 3.12 10.99; O89 3.23 4.23 12.35; In107 5.17 3.21 13.09; O109 6.97 2.15 13.48; O110 5.53 5.29 13.48; O116 3.66 1.83 13.58"}, {"state": "the surface with 1 dmae on its In atom and 1 H on its O atoms", "formula": "In₄₈C₄H₁₁NO₇₃", "other_starts_relaxed_by_dft_lie_higher_by_eV": [0.16, 0.36, 0.41], "bonded_neighbours_Å": {"In107": "O116 2.13, O110 2.15, O109 2.18, O78 2.22, O89 2.32, N124 2.51", "H137": "O119 0.96"}, "bonds_that_tie_it_to_the_surface_Å": {"In107": [2.13, 2.15, 2.18, 2.22, 2.32]}, "ligands'_bonds_to_metal_atoms_Å": ["dmae: O121–In102 2.28, O121–In105 2.31, N124–In107 2.51"], "rise_from_its_starting_place_Å": 0.1, "bader_charges_e": {"In107": 1.93, "O121": -1.22, "N124": -1.03, "sum over the ligands": -0.63}, "gap_eV": {"r²SCAN+rVV10": 1.44, "HSE06-D3(BJ)": 2.42}, "dipole_e_Å": 0.7}, {"state": "the surface with 2 dmae on its In atom and 2 H on its O atoms", "formula": "In₄₈C₈H₂₂N₂O₇₄", "other_starts_relaxed_by_dft_lie_higher_by_eV": [0.56, 1.1, 1.1, 1.11, 1.12], "bonded_neighbours_Å": {"In107": "O139 2.09, O116 2.14, O110 2.15, O78 2.20, O89 2.26, O123 2.39", "H121": "O109 0.96", "H122": "O120 0.96"}, "bonds_that_tie_it_to_the_surface_Å": {"In107": [2.14, 2.15, 2.2, 2.26]}, "ligands'_bonds_to_metal_atoms_Å": ["dmae: O123–In99 2.47, O123–In106 2.26, O123–In107 2.39, N126–In99 2.36", "dmae: O139–In107 2.09, N142–In102 2.43"], "rise_from_its_starting_place_Å": 0.17, "bader_charges_e": {"In107": 1.97, "O123": -1.19, "N126": -1.07, "O139": -1.22, "N142": -1.05, "sum over the ligands": -1.2}, "gap_eV": {"r²SCAN+rVV10": 1.02, "HSE06-D3(BJ)": 2.02}, "band_edges_from_the_vacuum_eV": {"r²SCAN+rVV10": {"highest_filled": -4.9, "lowest_empty": -3.88}, "HSE06-D3(BJ)": {"highest_filled": -5.63, "lowest_empty": -3.61}}, "dipole_e_Å": 1.12, "positions_Å": "O78 5.54 3.07 11.14; O89 3.18 4.20 12.37; In99 7.20 -0.07 12.94; In102 3.63 6.24 13.01; In106 9.12 3.01 13.02; In107 5.04 3.30 13.26; O109 10.28 8.14 14.33; O110 5.55 5.39 13.28; O116 3.60 1.74 13.50; O120 1.71 -1.04 14.07; H121 10.14 7.99 15.27; H122 1.78 -0.90 15.02; O123 7.13 2.26 13.78; C124 7.37 2.24 15.21; C125 6.95 0.93 15.82; N126 7.67 -0.24 15.25; C127 7.08 -1.48 15.79; C128 9.10 -0.21 15.59; H129 6.79 3.03 15.68; H130 8.44 2.42 15.42; H131 7.10 0.96 16.91; H132 5.88 0.78 15.62; H133 7.57 -2.34 15.33; H134 7.23 -1.52 16.88; H135 6.02 -1.50 15.55; H136 9.59 -1.08 15.15; H137 9.25 -0.25 16.67; H138 9.58 0.70 15.21; O139 4.85 3.60 15.33; C140 3.71 3.58 16.09; C141 2.61 4.59 15.72; N142 3.05 5.96 15.35; C143 4.23 6.40 16.12; C144 1.94 6.89 15.64; H145 3.99 3.80 17.14; H146 3.21 2.60 16.11; H147 1.92 4.64 16.57; H148 2.00 4.22 14.87; H149 5.06 5.72 15.91; H150 4.49 7.41 15.80; H151 4.01 6.41 17.20; H152 2.23 7.89 15.31; H153 1.04 6.57 15.11; H154 1.73 6.90 16.72"}, {"state": "Hdmae", "formula": "C₄H₁₁NO", "bonded_neighbours_Å": {"H1": "O2 0.97"}, "bader_charges_e": {"H1": 0.57, "O2": -1.14, "N5": -1.05}}]}, "notes_on_the_results": {"doubts": ["In the surface with 2 dmae on its In atom and 2 H on its O atoms the ligands come within 2.8 Å of their periodic images, so its energy is that of a crowded layer."]}, "run_times": ["r²SCAN+rVV10 relaxation in our DFT code, with the learned potential PET-MAD choosing the steps, 11 runs (120 to 154 atoms): 43 to 443 s each on 16 vCPUs (AMD EPYC, AMD EPYC 9755, Intel Xeon).", "r²SCAN+rVV10 single point in our DFT code, with a search for lower electronic states, 11 runs (120 to 154 atoms): 70 to 365 s each on 16 vCPUs (AMD EPYC, AMD EPYC 9755, Intel Xeon).", "search for low forms with the learned potential PET-MAD and D3(BJ), 5 runs (122 to 154 atoms): 1,758 to 5,306 s each on 16 vCPUs (AMD EPYC, Intel Xeon).", "search for low forms with the learned potential PET-MAD and D3(BJ), 2 runs (120 to 122 atoms): 1,525 to 2,192 s each on 32 vCPUs (AMD EPYC).", "rev-vdW-DF2 single point in our DFT code, with a search for lower electronic states, 3 runs (120 to 154 atoms): 56 to 172 s each on 16 vCPUs (AMD EPYC, AMD EPYC 9755, Intel Xeon).", "RPBE single point in our DFT code, with a search for lower electronic states, 3 runs (120 to 154 atoms): 35 to 126 s each on 16 vCPUs (AMD EPYC, AMD EPYC 9755, Intel Xeon).", "HSE06-D3(BJ) single point in our DFT code, with a search for lower electronic states, 2 runs (120 to 154 atoms): 15 to 22 s each on one H100.", "ωB97M-V single point in our DFT code, with a search for lower electronic states (120 atoms): 31 s on one H200.", "HSE06-D3(BJ) single point in our DFT code, with a search for lower electronic states (137 atoms): 689 s on 16 vCPUs (Intel Xeon).", "ωB97M-V single point in our DFT code, with a search for lower electronic states (137 atoms): 2,660 s on 16 vCPUs (Intel Xeon).", "search for a molecule's low forms with the learned potential OrbMol-v2 (17 atoms): 43 s on 8 vCPUs (AMD EPYC).", "r²SCAN+rVV10 relaxation of a molecule in our DFT code, with the learned potential OrbMol-v2 choosing the steps (17 atoms): 22 s on 16 vCPUs (AMD EPYC).", "r²SCAN+rVV10 single point of a molecule in our DFT code, with a search for lower electronic states (17 atoms): 51 s on 8 vCPUs (AMD EPYC).", "rev-vdW-DF2 single point of a molecule in our DFT code, with a search for lower electronic states (17 atoms): 31 s on 8 vCPUs (AMD EPYC).", "RPBE single point of a molecule in our DFT code, with a search for lower electronic states (17 atoms): 18 s on 8 vCPUs (AMD EPYC).", "HSE06-D3(BJ) single point of a molecule in our DFT code, with a search for lower electronic states (17 atoms): 17 s on one H200.", "ωB97M-V single point of a molecule in our DFT code, with a search for lower electronic states (17 atoms): 19 s on one H200."]}